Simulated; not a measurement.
{"formula": "AgRuF7", "space_group": "P2_1/c", "property": "magnetic ground state among collinear orders", "method": {"name": "r²SCAN", "program": "dft", "known_error": "On insulators without a U in our tests, it told rightly whether a magnet has a net moment or is an antiferromagnet in 124 of 135, missed measured ordered moments by 0.4 μB on average, and gave an order to 9 of 22 that really have none. Its competing phases and elements may have used any of our builds. Put on one zero, their energies agreed within 0.13 meV per atom in nine of ten, but about one magnetic run in fifty ended in another state."}, "notes": ["The moments are spins alone, and a site's is that within a sphere whose radius is about 0.4 of its atom's shortest bond. That holds only a third to three quarters of a 4d or 5d ion's spin.", "A label such as F2 counts that element's sites, in the structure's order."], "caution": "Some of these results are doubtful; see the notes after them.", "values": {"magnetic_order": "antiferromagnetic", "kind_of_order_is_decided_in_this_method": true, "net_moment_μB_per_formula_unit": 0.0, "site_moments_μB": {"Ag": [0.39, -0.39], "Ru": [1.54, -1.54], "F2": [0.12, -0.12], "F3": [0.15, -0.15], "F4": [0.03, -0.03], "F5": [0.16, -0.16], "F6": [0.03, -0.03], "F7": [0.15, -0.15]}, "list_of_orders": [{"order": "the ground state's order (spins opposed in all of the Ru–Ru pairs at 4.90 Å, all at 4.97 Å and all at 5.43 Å)", "energy_meV_per_magnetic_atom": -51}, {"order": "spins opposed in none of the Ru–Ru pairs at 4.90 Å, all at 4.97 Å and none at 5.43 Å", "energy_meV_per_magnetic_atom": -49}, {"order": "spins opposed in all of the Ru–Ru pairs at 4.90 Å, none at 4.97 Å and none at 5.43 Å", "energy_meV_per_magnetic_atom": -48}, {"order": "spins opposed in none of the Ru–Ru pairs at 4.90 Å, none at 4.97 Å and all at 5.43 Å", "energy_meV_per_magnetic_atom": -48}, {"order": "parallel spins (no moment on Ag)", "energy_meV_per_magnetic_atom": 0}]}, "structure": {"cell": {"a": 8.479, "b": 5.48, "c": 12.027, "beta": 112.41}, "sites": [["Ag", "4e", 0.1489, 0.1934, 0.2188], ["Ru", "4e", 0.2839, 0.6981, 0.0587], ["F", "4e", 0.023, 0.6088, 0.7369], ["F", "4e", 0.0485, 0.7491, 0.4988], ["F", "4e", 0.2518, 0.0882, 0.4734], ["F", "4e", 0.2684, 0.5238, 0.193], ["F", "4e", 0.3018, 0.6238, 0.4353], ["F", "4e", 0.313, -0.0092, 0.1519], ["F", "4e", 0.4823, 0.1527, 0.3749]], "relaxed_in": "r²SCAN", "starting_structure": "a calculated one from the Open Quantum Materials Database"}, "ground_state": {"method": "r²SCAN", "program": "dft", "energy_above_hull_meV_per_atom": 0}, "notes_on_the_results": {"notes": ["By their coarse meshes of k-points, the list's energies can be several meV off.", "Spins are opposed in all of the Ru–Ru pairs at 4.91 Å and in all at 4.97 Å. The spins form alternating (100) layers, 3.4 to 4.5 Å apart. The pairs that F bridges at over 140° are Ag–F–Ag at 3.99 Å (157°), all opposed.", "This is the lowest state found from 53 collinear starts. The list's distances and energies, per Ru, are from rougher runs with fewer k-points, on the structure relaxed from parallel spins. With the two compared states relaxed and with the full k-points, this state lies 15.9 meV per Ru below the state whose large Ru spins are parallel. The list leaves out further states, from −43 up. In the list, the state at 0 is a metal.", "Without a U, the gap in r²SCAN of a compound with moments on an open d shell can be several times too narrow.", "The ground state leaves out spin–orbit coupling, which is strong on Ru, and can change or remove the moments, and with them the order and any gap."]}}